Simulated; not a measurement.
{"formula": "NbV2", "space_group": "Fd-3m", "property": "plasma frequency and Fermi velocity", "method": {"name": "r²SCAN", "program": "The DFT code and BoltzTraP2 26.3.1", "known_error": "In our tests on 28 metals, its plasma frequencies missed the measured ones by 13% in the median and were mostly too high, most of all in the magnets Fe and FeSn, at 1.7 and 2.6 times the measured."}, "notes": ["BoltzTraP2 interpolated the bands from 511 irreducible k-points. The sums over the Fermi surface are at 300 K, without spin–orbit coupling. The plasma frequency is Drude's, unscreened. All electrons are taken to have one mean free path λ, which isn't calculated. Correlations that make electrons heavier are left out."], "values": {"plasma_frequency_eV": 3.23, "rms_fermi_velocity_1e5_m_per_s": 1.7, "resistivity_times_mean_free_path_1e-16_ohm_m2": 9.53}, "structure": {"origin_choice": 2, "cell": {"a": 7.127}, "sites": [["Nb", "8a", 0.125, 0.125, 0.125], ["V", "16d", 0.5, 0.5, 0.5]], "relaxed_in": "r²SCAN", "starting_structure": "a calculated one, made by putting other elements into a structure from the Materials Project or the Crystallography Open Database and relaxing it with the learned potential PET-OMat"}, "ground_state": {"method": "r²SCAN", "program": "dft", "energy_above_hull_meV_per_atom": 14, "magnetic_order": "none"}, "notes_on_the_results": {"notes": ["The remaining notes are on the crystal's structure and ground state.", "The crystal lies 14 meV per atom above another structure of this formula, one built by analogy in space group P6_3/mmc."]}, "run_times": {"this_property": ["r²SCAN single point with band energies, 6 runs (6 atoms, 8×8×8 k-mesh): from 5 s (bands at 35 k-points) to 24 s (bands at 320 k-points) on 4 vCPUs (AMD EPYC), summing to 90 s.", "r²SCAN single point with band energies (6 atoms, 8×8×8 k-mesh, bands at 511 k-points): 4 s on 16 vCPUs (AMD EPYC).", "BoltzTraP2, band interpolation and Boltzmann transport, 4 runs (6 atoms): from 5 s (6 bands, 35 irreducible k-points) to 10 s (7 bands, 511 irreducible k-points) on 4 vCPUs (AMD EPYC), summing to 28 s.", "Together these used 8.9 vCPU-minutes."]}}